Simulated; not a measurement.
{"series": "Sr on Al's site in different crystals, at a charge of −1, as a scatterer of heat", "what_changes": "the host, in order of its own conductivity", "about": "These values are gathered from the members' own records, and the series may have further members that aren't given here. A pair of members is compared in the methods that have both. The methods disagree on it if two put it in opposite orders, each by more than any stated margin, and it's otherwise too close to tell if one is within that margin. Signs are counted likewise. A percentage is null where the mean size is within the margin. Agreement between methods doesn't show that they're right.", "quantities": [{"quantity": "the thermal resistivity that 1e20 defects per cm³ add at 300 K, in m K/kW", "methods_and_checks": ["Each value is from VASP's force constants in that method, our T-matrix for one defect, and phono3py's Boltzmann equation, with our own sum over the three lowest branches. HSE06 and PBEsol take part of their force constants from r²SCAN, so the three aren't independent. Scattering by free carriers is left out, and for dopants that give them the measured added resistivity is typically four times r²SCAN's. For other impurities r²SCAN's is typically off by a factor of 1.6, either way. Both missed our pass mark of 1.5. Defects nearly always lower the conductivity, so the tally of signs says little here."], "members": [{"member": "Al2O3", "note": "In r²SCAN the guest has moved 0.5 Å off the site of the Al that it replaces, so it isn't a plain substitution.", "r²SCAN": 10.7, "HSE06": 10.9, "PBEsol": 11.1}, {"member": "AlN", "r²SCAN": 6.04, "HSE06": 6.03, "PBEsol": 6.46}], "agreement": {"all methods": {"on_each_member's_sign": {"agree": 2, "disagree": 0}, "on_each_pair's_order": {"agree": 1, "disagree": 0}}, "HSE06 against r²SCAN": {"on_each_member's_sign": {"agree": 2, "disagree": 0}, "on_each_pair's_order": {"agree": 1, "disagree": 0}, "mean_difference": 0.095, "mean_absolute_difference_as_percent_of_the_mean_size": 1.3, "mean_absolute_difference_in_changes_between_members_as_percent_of_their_mean_size": 4.5}, "PBEsol against r²SCAN": {"on_each_member's_sign": {"agree": 2, "disagree": 0}, "on_each_pair's_order": {"agree": 1, "disagree": 0}, "mean_difference": 0.41, "mean_absolute_difference_as_percent_of_the_mean_size": 4.9, "mean_absolute_difference_in_changes_between_members_as_percent_of_their_mean_size": 0.4}}}, {"quantity": "the fall in the conductivity, as a mean over directions, at 300 K with 1e20 defects per cm³, in per cent", "methods_and_checks": ["Each value is from VASP's force constants in that method, our T-matrix for one defect, and phono3py's Boltzmann equation, with our own sum over the three lowest branches. HSE06 and PBEsol take part of their force constants from r²SCAN, so the three aren't independent. Scattering by free carriers is left out, and for dopants that give them the measured added resistivity is typically four times r²SCAN's. For other impurities r²SCAN's is typically off by a factor of 1.6, either way. Both missed our pass mark of 1.5. Defects nearly always lower the conductivity, so the tally of signs says little here."], "members": [{"member": "Al2O3", "note": "In r²SCAN the guest has moved 0.5 Å off the site of the Al that it replaces, so it isn't a plain substitution.", "r²SCAN": 29.3, "HSE06": 28.5, "PBEsol": 28.5}, {"member": "AlN", "r²SCAN": 67.2, "HSE06": 66.8, "PBEsol": 66.6}], "agreement": {"margin": 1.0, "all methods": {"on_each_member's_sign": {"agree": 2, "disagree": 0}, "on_each_pair's_order": {"agree": 1, "disagree": 0}}, "HSE06 against r²SCAN": {"on_each_member's_sign": {"agree": 2, "disagree": 0}, "on_each_pair's_order": {"agree": 1, "disagree": 0}, "mean_difference": -0.6, "mean_absolute_difference_as_percent_of_the_mean_size": 1.2, "mean_absolute_difference_in_changes_between_members_as_percent_of_their_mean_size": 1.1}, "PBEsol against r²SCAN": {"on_each_member's_sign": {"agree": 2, "disagree": 0}, "on_each_pair's_order": {"agree": 1, "disagree": 0}, "mean_difference": -0.7, "mean_absolute_difference_as_percent_of_the_mean_size": 1.5, "mean_absolute_difference_in_changes_between_members_as_percent_of_their_mean_size": 0.5}}}, {"quantity": "the guest's mean stiffness against being moved alone, as a change in per cent from that of the atom that it replaces", "methods_and_checks": ["Each value is from VASP's force constants in that method, our T-matrix for one defect, and phono3py's Boltzmann equation, with our own sum over the three lowest branches. HSE06 and PBEsol take part of their force constants from r²SCAN, so the three aren't independent. Scattering by free carriers is left out, and for dopants that give them the measured added resistivity is typically four times r²SCAN's. For other impurities r²SCAN's is typically off by a factor of 1.6, either way. Both missed our pass mark of 1.5."], "members": [{"member": "Al2O3", "note": "In r²SCAN the guest has moved 0.5 Å off the site of the Al that it replaces, so it isn't a plain substitution.", "r²SCAN": 9.0, "HSE06": 8.0, "PBEsol": 7.0}, {"member": "AlN", "r²SCAN": -22.0, "HSE06": -22.0, "PBEsol": -22.0}], "agreement": {"margin": 2.0, "all methods": {"on_each_member's_sign": {"agree": 2, "disagree": 0}, "on_each_pair's_order": {"agree": 1, "disagree": 0}}, "HSE06 against r²SCAN": {"on_each_member's_sign": {"agree": 2, "disagree": 0}, "on_each_pair's_order": {"agree": 1, "disagree": 0}, "mean_difference": -0.5, "mean_absolute_difference_as_percent_of_the_mean_size": 3.2, "mean_absolute_difference_in_changes_between_members_as_percent_of_their_mean_size": 3.2}, "PBEsol against r²SCAN": {"on_each_member's_sign": {"agree": 2, "disagree": 0}, "on_each_pair's_order": {"agree": 1, "disagree": 0}, "mean_difference": -1.0, "mean_absolute_difference_as_percent_of_the_mean_size": 6.5, "mean_absolute_difference_in_changes_between_members_as_percent_of_their_mean_size": 6.5}}}]}